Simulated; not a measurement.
{"material": "amorphous C₆₃H₂₂Si₈N₇ at 1.987 g/cm³", "nominal_atomic_percent": {"C": 63.0, "H": 22.0, "N": 7.0, "Si": 8.0}, "how_its_cells_were_made": "Learned potentials (NEPs) cooled 6 melts of about 117 atoms (starting temperature 3900 to 4000 K) at 8.8 to 140 K/ps, at the stated density. Of several coolings of each, the amorphous one of lowest energy was annealed by the learned potential PET-MAD. The amorphous ones were 5 from NEP89. VASP, in r²SCAN+rVV10 without spin, then relaxed each glass's atoms at 0 K. Springs hindered gas molecules from forming while it was hot. The density is an input. So fast a quench leaves far more dangling bonds than a real film has, and the composition may really crystallise or unmix.", "remarks": ["Some of these results are doubtful; see the notes after them."], "cell": "Number 4 of 5. One cell's values scatter about the glass's.", "atoms_in_the_cell": {"C": 74, "H": 26, "N": 8, "Si": 10}, "structure": {"method": "A learned potential's quench, last relaxed in r²SCAN+rVV10 by our DFT code.", "cubic_cell_side_angstrom": 10.301, "positions_angstrom": {"C": [[1.04, 9.23, 8.02], [4.3, 6.33, 0.12], [8.49, 2.84, 9.97], [6.37, 7.79, 6.32], [4.74, 9.15, 2.62], [4.25, 0.14, 2.56], [10.24, 7.02, 3.72], [9.25, 5.78, 7.19], [1.48, 1.75, 5.77], [6.5, 0.97, 1.81], [1.85, 0.85, 6.76], [5.12, 9.63, 5.46], [0.42, 4.85, 0.23], [7.64, 0.53, 9.14], [7.39, 4.64, 1.12], [9.5, 3.21, 1.75], [1.47, 5.85, 0.3], [9.43, 7.33, 2.42], [0.77, 8.26, 3.34], [0.22, 1.75, 5.1], [9.5, 8.14, 6.88], [8.94, 9.35, 6.51], [9.66, 9.6, 1.5], [8.36, 4.39, 5.42], [6.23, 7.54, 9.61], [7.07, 2.06, 0.97], [3.35, 3.53, 8.55], [7.7, 9.8, 5.87], [0.35, 7.02, 8.75], [9.84, 5.9, 8.48], [0.16, 8.15, 7.95], [7.01, 9.99, 1.97], [6.13, 8.96, 2.52], [9.8, 0.17, 6.64], [9.38, 6.55, 4.89], [3.43, 9.7, 8.04], [9.56, 2.49, 2.97], [8.15, 3.34, 1.04], [8.29, 9.35, 1.87], [5.14, 7.27, 6.04], [4.73, 9.34, 8.45], [5.81, 6.39, 0.27], [9.85, 4.82, 9.38], [2.36, 4.33, 7.67], [2.32, 9.0, 8.62], [4.23, 0.52, 5.97], [9.4, 1.12, 5.67], [6.63, 5.14, 0.13], [7.79, 1.7, 10.01], [3.86, 7.46, 9.72], [3.22, 0.35, 6.96], [4.95, 8.24, 9.24], [2.2, 1.91, 0.06], [1.78, 1.98, 3.2], [7.95, 0.84, 5.32], [4.32, 8.28, 5.37], [8.62, 3.53, 7.71], [2.51, 7.85, 9.44], [0.34, 3.83, 1.25], [0.78, 0.05, 7.22], [8.15, 8.06, 2.46], [8.76, 5.34, 4.52], [6.86, 7.82, 2.87], [5.16, 1.23, 2.3], [6.49, 9.14, 5.95], [9.33, 6.86, 6.26], [9.08, 3.68, 8.99], [2.74, 2.58, 9.43], [4.76, 5.87, 6.39], [8.74, 4.54, 6.76], [0.35, 2.1, 3.7], [0.05, 8.48, 2.19], [1.42, 6.94, 9.68], [2.01, 8.87, 3.85]], "H": [[6.98, 8.18, 10.08], [8.6, 2.36, 3.46], [5.05, 5.72, 7.44], [8.05, 2.65, 7.45], [5.35, 9.98, 4.46], [7.35, 5.14, 2.08], [6.71, 7.14, 8.71], [1.54, 3.68, 7.35], [5.56, 9.9, 8.05], [6.19, 2.64, 0.69], [5.99, 6.73, 1.29], [9.45, 6.53, 1.67], [6.93, 10.14, 9.57], [4.71, 2.12, 1.88], [0.58, 6.13, 3.56], [3.89, 4.27, 9.21], [6.61, 4.64, 9.46], [7.87, 3.49, 5.1], [7.18, 7.19, 6.72], [8.6, 0.01, 9.03], [4.15, 3.03, 7.98], [1.91, 5.07, 8.33], [6.48, 6.92, 3.33], [5.41, 5.18, 5.83], [8.69, 5.11, 3.46], [7.3, 0.8, 8.13]], "N": [[7.09, 1.61, 4.73], [4.23, 1.66, 5.16], [3.68, 6.27, 2.92], [1.96, 6.69, 5.93], [2.9, 4.25, 4.78], [10.17, 0.25, 0.76], [5.41, 3.78, 3.76], [3.27, 4.07, 1.88]], "Si": [[2.94, 5.33, 6.18], [3.74, 7.87, 3.5], [2.41, 0.19, 2.86], [1.56, 0.25, 0.65], [2.75, 2.56, 4.8], [3.1, 5.68, 1.29], [2.49, 8.17, 5.56], [3.98, 4.58, 3.43], [5.62, 2.19, 4.15], [1.95, 3.04, 1.69]]}}, "density": {"method": "It's an input.", "g_per_cm3": 1.99}, "pressure": {"method": "The static pressure at that density, in r²SCAN+rVV10 by our DFT code.", "known_error": "It was within 1.5 GPa of VASP's in 19 films. It depends on the quench, and isn't a prediction of a deposited film's stress.", "gpa": 0.3}, "thermal_conductivity": {"method": "Calculated by the harmonic theory of Allen and Feldman, in r²SCAN+rVV10 without spin, by our plane-wave PAW DFT code. That relaxed the cell's atoms again at its volume, to 0.003 eV/Å, and found its force constants by perturbation theory, at 500 eV and the k-point (¼, ¼, ¼). They were interpolated to 4×4×4 wavevectors. The long-ranged forces of the Born charges are left out in this cell, where the filled and empty levels at that k-point, which may be a defect's, lie within 0.5 eV, and the levels there are smeared by 0.05 eV. A mode's diffusivity sums its couplings to the others by the heat flux, and we gave that sum's delta function a Gaussian's standard deviation of 2.3 meV, which is four spacings of the lower half of the modes. The modes have Bose–Einstein statistics, and the structure is frozen at every temperature. Anharmonicity, the long free paths of sound waves, any electrons' heat and a film's interfaces are left out.", "known_error": "It failed its check, and can read far too low. For 17 films of silicon nitride, silicon and carbon at room temperature, it gave a median 0.7 of the measured value, and 0.4 to 1.0 for eight in ten. It told them apart no better than one constant does. Hydrogenated silicon came out at a third of the measured value, and a bulk diamond-like carbon at under a tenth. Three carbon films read 0.8 to 1.5 at room temperature, and 0.4 to 0.9 at 100 K.", "at_300_k_w_per_m_k": 1.01, "along_x_y_and_z_at_300_k_w_per_m_k": [1.08, 1.07, 0.886], "by_temperature_w_per_m_k": {"100 K": 0.377, "150 K": 0.59, "200 K": 0.765, "250 K": 0.904, "300 K": 1.01, "400 K": 1.17, "500 K": 1.27, "600 K": 1.34}}, "notes_on_the_results": {"remarks": ["1 of the 6 melts ended with crystallites or stacked layers, and is left out."]}, "run_times": ["r²SCAN+rVV10 relaxation, perturbation theory and Allen–Feldman sums in our DFT code (118 atoms): 603 s on 16 vCPUs (AMD EPYC)."]}